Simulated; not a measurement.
{"material": "amorphous SiO₂/largely crystalline HfO₂ with an oxide layer of 75% Ti and 25% Lu", "family": "dipole layers between amorphous silica and largely crystalline hafnia", "design": {"dopant": "Ti", "codopant": "Lu", "share": 25}, "added_cations_1e14_per_cm2": {"Lu": 1.81, "Ti": 5.44}, "method": "Learned potentials made this structure. NEP89 quenched the two films, and PET-MAD relaxed them, and then, with every mass set to 25 u, melted the middle of the stack at 5000 K, held it at 3200 K for 4.5 ps, cooled it to 1400 K in 9 ps and then to 100 K, and relaxed it. r²SCAN at 500 eV (PAW, Γ point, dipole correction) then relaxed it for up to 12 steps, towards 0.12 eV/Å. Atoms tagged 0 stayed where the potentials put them, and those tagged 2 moved as one body. The undoped stacks' and crystalline oxides' values were calculated beforehand in the DFT code, with the same PAW files. A threshold shift is the vacuum step of a blank, which is the same stack with a layer of HfO₂, less this stack's.", "check_against_measurements": "This method missed its check: for six elements, differences between mean shifts were 0.32 V off, where 0.25 was allowed and predicting no change gives 0.44. That supports a large change's direction, and not its size. The other quantities are unchecked. No measured shift was compared for Lu. Measured with Ti alone, in other stacks: about +0.25 V for 1 nm of its oxide (Maeng et al., Applied Physics Letters 96, 082905, 2010).", "limits": "There is no silicon channel, gate metal or fixed charge, and the layer was put at the interface by hand. The potentials have no explicit long-range electrostatics. PET-MAD's energies favour large dipoles more than r²SCAN's do, so it probably exaggerates differences between layers. The slab's free faces can set its gap. The melt's height is fixed by an assumed volume for each oxide, which the added thickness mostly repeats.", "note": "This is one small glass. Its step scatters from glass to glass by 0.6 to 1.2 V, depending on the layer, so only the mean of many is a prediction. A state's shares are as the DFT code divides it among the atoms, and another division would give other shares.", "zero_of_the_shifts": "The blank only adds HfO₂ to HfO₂, which should shift nothing, yet its vacuum step lies 0.26 ± 0.05 V from that of the stack with no layer, for an unknown cause. So the zero of these shifts is unsure by about that much, and those from the blank were mostly more negative than the measured ones. This layer's mean shift is negative from the blank and positive from the stack with no layer, so the calculation doesn't show which way it moves a threshold.", "threshold_shift_of_all_cells_V": {"mean": -0.099, "standard_error": 0.064, "cells": 126, "mean_from_the_stack_with_no_layer": 0.167}, "r2SCAN": {"vacuum_step_hafnia_less_silica_eV": -1.724, "slab_gap_eV": 3.009, "highest_filled_state_shares": {"O": 0.93, "Si": 0.0, "Hf": 0.04, "Lu": 0.0, "Ti": 0.02}, "lowest_empty_state_shares": {"O": 0.22, "Si": 0.01, "Hf": 0.02, "Lu": 0.01, "Ti": 0.75}, "threshold_shift_V": 0.223, "largest_force_left_eV_per_angstrom": 0.098, "dopants": {"Lu": {"effective_coordination_number": 4.99, "oxygen_bond_angstrom": 2.177, "share_of_its_oxygens_on_Si": 0.55, "share_of_its_oxygens_on_Hf": 0.55}, "Ti": {"effective_coordination_number": 4.84, "oxygen_bond_angstrom": 1.908, "share_of_its_oxygens_on_Si": 0.44, "share_of_its_oxygens_on_Hf": 0.63}}, "Si_O_Si_bridges": 40, "oxygens_on_one_Si": 16, "O_O_bonds": 0}, "structure_from_the_learned_potentials": {"cell_angstrom": [10.5, 10.5, 29.0], "elements": "O Si O O O O Si O O O Si O O O Si O O Si O Si O Si O O O Si O Si Si O Si Si O O O O Si O O O O O Si O O O O O Si Si Si Si O O O O O O O O Si O O Si Si Si O O Si O Si O O Hf O Hf Hf Hf Hf O Hf O Hf Hf O O Hf O Hf O Hf O Hf O O Hf O O O Hf O Hf O O O O O O O O O O Hf O O O O O O O O O O O Hf Hf Hf O Hf O O Hf O O O O Hf O Hf O Hf O O O Lu O O O O O Ti O Ti O O O Ti O O Lu Ti Ti O Ti O O O", "tags": "01010000100110100100010101110100001000111101111011010101101111101001001111221122122112121211222211111221222112212122211112221221111212111222212111111111111111111111111", "positions_angstrom": [[2.121, 7.28, 5.269], [5.666, 8.188, 9.886], [10.264, 1.556, 8.004], [9.67, 2.416, 13.939], [2.691, 8.242, 7.758], [8.355, 8.876, 6.823], [4.831, 10.38, 6.152], [0.05, 10.174, 6.043], [7.057, 7.733, 15.388], [6.27, 8.581, 8.391], [0.687, 0.964, 6.78], [2.846, 8.825, 12.096], [1.436, 2.65, 9.965], [10.127, 7.461, 5.64], [7.054, 6.117, 11.434], [0.096, 8.623, 8.056], [5.405, 4.219, 6.419], [4.582, 5.485, 10.096], [1.073, 3.748, 7.609], [0.381, 2.865, 8.763], [3.674, 9.359, 5.574], [9.39, 4.308, 10.894], [3.021, 3.514, 5.746], [5.198, 9.405, 10.892], [0.8, 4.905, 5.285], [8.266, 4.48, 17.919], [8.229, 3.722, 16.492], [3.261, 1.474, 13.348], [0.868, 6.426, 5.852], [7.08, 2.752, 14.261], [1.425, 3.586, 6.033], [3.498, 0.993, 8.375], [4.831, 1.484, 5.678], [4.603, 10.494, 7.745], [7.949, 0.863, 12.71], [6.742, 6.724, 6.662], [9.913, 8.779, 6.593], [4.023, 2.496, 7.977], [3.483, 1.226, 9.977], [0.371, 4.923, 11.31], [9.86, 9.7, 11.946], [3.557, 9.8, 15.79], [6.857, 8.356, 6.905], [2.917, 5.974, 11.708], [7.638, 8.817, 13.151], [9.611, 3.586, 9.469], [5.742, 5.187, 11.198], [1.055, 6.288, 7.471], [1.35, 6.227, 11.268], [7.784, 7.426, 13.971], [1.317, 7.613, 8.361], [8.74, 9.997, 13.034], [0.813, 2.128, 5.63], [6.908, 7.516, 10.66], [2.126, 0.716, 7.523], [3.029, 2.557, 12.158], [3.63, 4.128, 10.098], [6.137, 9.443, 5.909], [8.574, 3.337, 11.908], [1.297, 7.116, 9.912], [4.36, 9.392, 12.29], [0.89, 2.031, 16.014], [0.973, 7.055, 12.637], [5.452, 5.758, 7.032], [8.222, 2.384, 13.178], [3.242, 7.932, 6.241], [4.287, 6.706, 6.425], [4.383, 7.156, 10.047], [4.372, 2.923, 6.434], [5.309, 5.519, 8.639], [2.952, 2.707, 10.541], [9.825, 0.467, 18.535], [9.146, 8.81, 17.312], [9.711, 2.101, 19.755], [2.675, 3.497, 21.71], [4.426, 4.911, 22.196], [2.684, 3.709, 19.368], [9.543, 9.111, 19.425], [4.425, 10.158, 22.209], [6.18, 6.023, 21.916], [4.625, 5.989, 18.179], [9.674, 3.494, 21.714], [0.925, 4.909, 22.196], [2.396, 7.977, 19.811], [4.393, 4.77, 19.995], [2.675, 0.771, 21.913], [0.46, 5.705, 18.344], [4.424, 8.785, 23.681], [2.416, 8.157, 16.642], [7.921, 3.536, 23.669], [5.41, 8.987, 15.655], [4.228, 7.352, 16.461], [9.676, 2.243, 23.298], [2.675, 8.745, 21.726], [4.422, 3.539, 23.667], [0.926, 10.157, 22.209], [0.409, 7.504, 19.411], [4.576, 7.484, 19.651], [2.704, 9.239, 18.352], [0.569, 6.327, 14.66], [1.94, 0.627, 13.761], [7.927, 4.909, 22.199], [0.925, 6.343, 23.727], [7.839, 9.95, 20.158], [4.426, 1.1, 23.726], [6.172, 3.499, 21.712], [6.173, 8.746, 21.726], [6.409, 6.144, 17.317], [9.572, 3.816, 18.714], [0.926, 1.099, 23.728], [0.928, 3.538, 23.667], [7.787, 7.674, 19.232], [2.676, 7.49, 23.305], [4.451, 10.116, 20.111], [7.931, 6.343, 23.73], [9.675, 0.766, 21.918], [6.178, 0.772, 21.916], [0.796, 6.864, 16.562], [6.256, 0.272, 15.489], [8.728, 1.305, 16.238], [1.172, 4.947, 20.116], [9.677, 6.021, 21.912], [9.674, 8.743, 21.725], [4.425, 6.344, 23.725], [6.061, 8.902, 19.61], [7.924, 10.157, 22.211], [6.176, 2.247, 23.297], [2.546, 6.576, 18.321], [2.733, 0.627, 19.366], [4.059, 2.165, 19.709], [1.962, 8.007, 14.582], [2.676, 2.248, 23.295], [3.941, 4.251, 17.512], [2.674, 6.023, 21.911], [1.491, 4.134, 17.709], [6.198, 8.891, 17.578], [6.021, 2.836, 19.492], [7.926, 1.098, 23.731], [9.677, 7.489, 23.305], [0.926, 8.784, 23.681], [6.177, 7.492, 23.307], [2.885, 1.348, 17.5], [7.921, 8.783, 23.683], [2.708, 5.62, 14.415], [1.01, 9.378, 13.102], [7.771, 2.074, 19.998], [9.594, 9.932, 14.502], [9.275, 6.968, 14.334], [8.981, 5.947, 17.634], [1.337, 2.101, 19.75], [9.764, 10.267, 16.416], [4.411, 0.402, 12.899], [9.869, 2.916, 15.617], [3.483, 2.184, 14.819], [1.084, 9.862, 20.161], [0.376, 4.461, 15.241], [7.616, 7.423, 17.409], [7.137, 6.275, 13.043], [7.054, 4.485, 18.994], [2.556, 3.89, 15.887], [6.934, 1.87, 15.981], [3.095, 7.037, 13.286], [6.158, 2.19, 17.588], [2.368, 0.77, 15.901], [8.415, 5.57, 10.769], [1.064, 9.9, 16.345], [4.74, 8.267, 13.52]]}, "structure_after_r2SCAN": {"cell_angstrom": [10.5, 10.5, 29.0], "elements": "O Si O O O O Si O O O Si O O O Si O O Si O Si O Si O O O Si O Si Si O Si Si O O O O Si O O O O O Si O O O O O Si Si Si Si O O O O O O O O Si O O Si Si Si O O Si O Si O O Hf O Hf Hf Hf Hf O Hf O Hf Hf O O Hf O Hf O Hf O Hf O O Hf O O O Hf O Hf O O O O O O O O O O Hf O O O O O O O O O O O Hf Hf Hf O Hf O O Hf O O O O Hf O Hf O Hf O O O Lu O O O O O Ti O Ti O O O Ti O O Lu Ti Ti O Ti O O O", "tags": "01010000100110100100010101110100001000111101111011010101101111101001001111221122122112121211222211111221222112212122211112221221111212111222212111111111111111111111111", "positions_angstrom": [[2.121, 7.28, 5.269], [5.736, 8.281, 9.882], [10.264, 1.556, 8.004], [9.827, 2.765, 13.821], [2.691, 8.242, 7.758], [8.355, 8.876, 6.823], [4.831, 10.38, 6.152], [0.05, 10.174, 6.043], [7.433, 8.05, 15.214], [6.27, 8.581, 8.391], [0.687, 0.964, 6.78], [3.059, 8.996, 11.982], [1.453, 2.701, 9.96], [10.127, 7.461, 5.64], [7.154, 6.232, 11.394], [0.096, 8.623, 8.056], [5.405, 4.219, 6.419], [4.594, 5.573, 10.13], [1.073, 3.748, 7.609], [0.381, 2.865, 8.763], [3.674, 9.359, 5.574], [9.444, 4.446, 10.813], [3.021, 3.514, 5.746], [5.347, 9.596, 10.774], [0.8, 4.905, 5.285], [8.666, 4.855, 17.771], [8.634, 4.073, 16.358], [3.457, 1.658, 13.257], [0.868, 6.426, 5.852], [7.213, 3.023, 14.193], [1.425, 3.586, 6.033], [3.498, 0.993, 8.375], [4.831, 1.484, 5.678], [4.603, 10.494, 7.745], [8.125, 1.057, 12.745], [6.742, 6.724, 6.662], [9.913, 8.779, 6.593], [4.023, 2.496, 7.977], [3.473, 1.243, 9.976], [0.425, 5.027, 11.298], [10.184, 10.096, 11.84], [3.87, 10.024, 15.632], [6.857, 8.356, 6.905], [3.084, 5.989, 11.552], [8.085, 8.94, 12.936], [9.645, 3.667, 9.424], [5.806, 5.332, 11.223], [1.055, 6.288, 7.471], [1.492, 6.254, 11.219], [8.143, 7.593, 13.828], [1.317, 7.613, 8.361], [9.041, 10.249, 12.937], [0.813, 2.128, 5.63], [6.972, 7.653, 10.687], [2.126, 0.716, 7.523], [3.109, 2.703, 12.089], [3.698, 4.162, 10.034], [6.137, 9.443, 5.909], [8.584, 3.511, 11.811], [1.343, 7.165, 9.905], [4.556, 9.599, 12.181], [0.882, 1.91, 15.98], [1.26, 7.147, 12.575], [5.452, 5.758, 7.032], [8.353, 2.611, 13.127], [3.242, 7.932, 6.241], [4.287, 6.706, 6.425], [4.47, 7.264, 10.039], [4.372, 2.923, 6.434], [5.309, 5.519, 8.639], [2.993, 2.769, 10.47], [10.238, 0.842, 18.394], [9.528, 9.195, 17.179], [10.145, 2.469, 19.614], [3.122, 3.88, 21.544], [4.873, 5.294, 22.03], [3.123, 4.055, 19.242], [9.972, 9.471, 19.242], [4.872, 10.542, 22.044], [6.627, 6.406, 21.75], [5.088, 6.332, 18.047], [10.121, 3.877, 21.548], [1.372, 5.292, 22.03], [2.834, 8.322, 19.664], [4.849, 5.109, 19.855], [3.122, 1.154, 21.748], [0.868, 5.998, 18.226], [4.871, 9.168, 23.515], [2.774, 8.378, 16.517], [8.368, 3.919, 23.503], [5.733, 9.194, 15.503], [4.617, 7.602, 16.329], [10.123, 2.626, 23.132], [3.122, 9.128, 21.56], [4.869, 3.922, 23.501], [1.374, 10.54, 22.044], [0.839, 7.855, 19.222], [5.019, 7.831, 19.5], [3.146, 9.55, 18.181], [0.911, 6.434, 14.575], [2.175, 0.781, 13.731], [8.374, 5.292, 22.033], [1.372, 6.726, 23.561], [8.273, 10.313, 19.988], [4.873, 1.483, 23.56], [6.62, 3.882, 21.546], [6.62, 9.13, 21.56], [6.86, 6.469, 17.138], [9.984, 4.188, 18.564], [1.373, 1.482, 23.562], [1.375, 3.921, 23.501], [8.184, 8.025, 19.08], [3.123, 7.873, 23.139], [4.884, 10.476, 19.938], [8.378, 6.726, 23.564], [10.122, 1.149, 21.752], [6.625, 1.155, 21.75], [1.204, 7.031, 16.426], [6.433, 0.531, 15.339], [8.882, 1.556, 16.064], [1.61, 5.295, 19.979], [10.124, 6.404, 21.746], [10.121, 9.126, 21.559], [4.872, 6.727, 23.559], [6.489, 9.265, 19.443], [8.371, 10.54, 22.046], [6.623, 2.63, 23.131], [2.976, 6.884, 18.205], [3.153, 0.97, 19.165], [4.469, 2.502, 19.536], [2.294, 8.138, 14.447], [3.123, 2.631, 23.129], [4.423, 4.586, 17.39], [3.121, 6.406, 21.745], [1.929, 4.426, 17.575], [6.576, 9.196, 17.408], [6.438, 3.195, 19.377], [8.373, 1.481, 23.565], [10.124, 7.872, 23.139], [1.373, 9.168, 23.515], [6.624, 7.875, 23.141], [3.184, 1.717, 17.294], [8.368, 9.166, 23.517], [3.13, 5.813, 14.293], [1.26, 9.531, 13.016], [8.208, 2.448, 19.853], [9.893, 10.178, 14.399], [9.607, 7.068, 14.247], [9.395, 6.31, 17.507], [1.769, 2.447, 19.614], [10.152, 10.692, 16.264], [4.611, 0.606, 12.788], [10.131, 3.159, 15.51], [3.712, 2.388, 14.7], [1.532, 10.22, 19.987], [0.87, 4.534, 15.121], [8.041, 7.785, 17.253], [7.407, 6.418, 12.991], [7.464, 4.84, 18.855], [3.074, 4.157, 15.805], [7.12, 2.088, 15.854], [3.38, 7.202, 13.133], [6.504, 2.481, 17.504], [2.623, 0.923, 15.784], [8.481, 5.71, 10.63], [1.421, 10.001, 16.214], [4.991, 8.46, 13.366]]}, "run_times": ["melt and quench of 2 cells with the learned potential PET-MAD, 64 runs (167 atoms): 2,076 to 5,847 s each on 4 vCPUs (AMD EPYC, Intel Xeon).", "r²SCAN relaxation, 128 runs (167 atoms): 122 to 1,165 s each on 16 vCPUs (AMD EPYC, Intel Xeon).", "HSE06 single point, 4 runs (167 atoms): 754 to 1,381 s each on 16 vCPUs (Intel Xeon)."]}